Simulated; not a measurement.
{"formula": "Ba2NiOsO6", "space_group": "P-3m1", "property": "Bader charges", "method": {"name": "r²SCAN+U (U = 2.4 eV on Ni), with Bader's analysis of the density", "program": "our DFT code", "known_error": "In our tests on over 100 crystals, our DFT code's and VASP's mean charges of an element differed by 0.01 e in the median, and by about 0.3 e at most, in perchlorates, where our DFT code's match a calculation with all the electrons."}, "notes": ["Sites are numbered by element in the order of the structure's list, and are given only where an element's atoms differ by 0.05 e or more.", "A Bader charge is not an oxidation state: in a salt it's usually smaller, and in an alloy it also counts how the atoms share the space.", "Our own script averages the atoms' charges, and gives any maximum of the density on a bond between two like atoms of a non-metal or metalloid to those atoms.", "Electrons between the atoms, as in an electride, count as an atom's unless the density has a maximum there.", "The values leave out spin–orbit coupling.", "The remaining notes are on the crystal's structure and ground state.", "The magnetic orders were compared without spin–orbit coupling, which is strong on Os, and can change which is lowest.", "r²SCAN+U can choose the wrong magnetic order, or give one to a crystal that really has none."], "caution": "The crystal's structure or ground state is in some doubt; see the notes after the results.", "structure": {"cell": {"a": 5.742, "c": 14.095}, "sites": [["Ba", "2c", 0, 0, 0.2489], ["Ba", "2d", "1/3", "2/3", 0.0901], ["Ba", "2d", "1/3", "2/3", 0.4032], ["Ni", "1a", 0, 0, 0], ["Ni", "2d", "1/3", "2/3", 0.6516], ["Os", "1b", 0, 0, 0.5], ["Os", "2d", "1/3", "2/3", 0.8417], ["O", "6i", 0.1588, 0.8412, 0.5772], ["O", "6i", 0.1722, 0.8278, 0.9166], ["O", "6i", 0.5145, 0.4855, 0.2449]], "relaxed_in": "r²SCAN+U (U = 2.4 eV on Ni)", "starting_structure": "a measured one from the Crystallography Open Database"}, "values": {"mean_charges_e": {"Ba": 1.62, "Ni": 1.36, "Os": 2.47, "O": -1.18}, "charges_of_unlike_sites_e": {"Ni1": 1.41, "Ni2": 1.34, "Os1": 2.54, "Os2": 2.44}, "mean_basin_volumes_Å3": {"Ba": 21.5, "Ni": 8.5, "Os": 9.8, "O": 12.1}}, "ground_state": {"method": "r²SCAN+U", "program": "our DFT code", "energy_above_hull_meV_per_atom": 0, "magnetic_order": "ferrimagnetic", "kind_of_order_is_decided_in_this_method": false}, "notes_on_the_results": {"notes": ["The remaining notes are on the crystal's structure and ground state.", "The magnetic order is undecided, since the lowest states are too close to rank with confidence.", "The Os ions lie on a symmetry axis and, by a rough count from the net moment, may have their d level partly filled. Uniform strains that split it led to no clearly lower state, but no run started from a Jahn–Teller distortion that alternates from ion to ion. So r²SCAN+U could have missed a gap that needs such a distortion, or an order of the orbitals or charges.", "The ground state's Fermi level lies about 0.2 eV below a gap of about 0.5 eV, with 3 holes between them for every 30 atoms.", "The crystal comes out as a metal with its U, which suits insulators: a U favours moments, and an order of charges or orbitals that would open a gap can be missed.", "Spin–orbit coupling takes the ground state's density of states at the Fermi level from 0.53 to 0.37 per eV per atom. So large a change may come from a sharp peak, and is then unreliable."]}, "run_times": {"this_property": ["Our DFT code, r²SCAN+U single point with Bader charges (30 atoms, 243 k-points, spin-polarised): 84 s on 16 vCPUs (AMD EPYC)."]}}